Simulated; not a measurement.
{"formula": "K3Na3CrBr8", "space_group": "C2/m", "property": "orbital make-up of the electronic states", "method": {"name": "r²SCAN+U+rVV10 (U = 1 eV on Cr), with Löwdin's projections of the states", "program": "our DFT code", "known_error": "In our tests on eleven compounds of Cr to Ni, VASP's U, which acts on other orbitals than our DFT code's, gave the d states 1 to 9 points more of the valence edge, in one made the lowest empty state another band's, and moved the d states' centre up by up to 0.4 eV and the anion's p down by up to 0.6 in the five where those were compared, while another choice of orbitals often changes a share by 10 to 60% of itself."}, "notes": ["Our DFT code projects the states on free atoms' orbitals, made orthogonal by Löwdin's method, and our own script averages over energy, so counts and shares are approximate.", "A shell's centre is the mean energy of the middle 80% of its filled states, over all its element's atoms, and its marks are the means around their 10% and 90% points. Its count includes its share of the bonds, so a formally empty shell has one too.", "Energies are from the valence-band top, and states are counted down to −17 eV. A shell may have gaps between its marks, so its centre is a mean and needn't be a level. Weight in a distant band can pull a mark far out, and the centre too.", "The U lowers the filled states of the shell that it acts on and raises the empty ones, so these figures depend on its size.", "The shares of the highest filled and the lowest empty state are means over any states that are degenerate with them. Those within 0.3 eV can differ, since a flatter band nearby can outweigh that state.", "The rest of the states lies in shells that aren't named, such as most elements' outer s, or in no orbital, as between the atoms. Most metals' empty p shells aren't projected on, so their neighbours' counts and shares take in part of that weight.", "These states are calculated without spin–orbit coupling, which would split Br 4p.", "The remaining notes are on the crystal's structure and ground state.", "In our tests on five chlorides and bromides, the gap in r²SCAN with a U was up to 1.5 eV too narrow.", "r²SCAN+U+rVV10 can choose the wrong magnetic order, or give one to a crystal that really has none.", "With a U, an order of the d orbitals can distort a crystal far more than it really does."], "caution": "The crystal's structure or ground state is in some doubt; see the notes after the results.", "structure": {"cell": {"a": 14.835, "b": 8.435, "c": 8.913, "beta": 123.75}, "sites": [["K", "2a", 0, 0, 0], ["K", "4e", 0.25, 0.25, 0], ["Na", "2d", 0, 0.5, 0.5], ["Na", "4f", 0.25, 0.25, 0.5], ["Cr", "2c", 0, 0, 0.5], ["Br", "4i", 0.2454, 0, 0.7253], ["Br", "4i", 0.2599, 0, 0.2785], ["Br", "8j", 0.0077, 0.2202, 0.3034]], "relaxed_in": "r²SCAN+U+rVV10 (U = 1 eV on Cr)", "starting_structure": "a calculated one from the Alexandria database"}, "values": {"filled_shells": {"K 3p": {"electrons_per_atom": 6.0, "centre_eV": -13.45, "lower_mark_eV": -13.7, "upper_mark_eV": -13.3}, "Cr 3d": {"electrons_per_atom": 4.6, "centre_eV": -1.87, "lower_mark_eV": -3.8, "upper_mark_eV": -0.4}, "Br 4p": {"electrons_per_atom": 5.7, "centre_eV": -2.73, "lower_mark_eV": -3.8, "upper_mark_eV": -2.0}}, "shares_within_0.3_eV_of_the_valence_band_top_percent": {"Cr 3d": 61, "Br 4p": 36, "the rest": 3}, "shares_within_0.3_eV_of_the_conduction_band_bottom_percent": {"Cr 3d": 69, "Br 4p": 26, "the rest": 5}, "shares_of_the_highest_filled_state_percent": {"Cr 3d": 58, "Br 4p": 39, "the rest": 3}, "shares_of_the_lowest_empty_state_percent": {"Cr 3d": 69, "Br 4p": 24, "the rest": 7}, "other_spins_edge_below_the_valence_band_top_eV": 1.77, "other_spins_edge_above_the_conduction_band_bottom_eV": 1.81, "top_and_bottom_have_opposite_spins": false}, "ground_state": {"method": "r²SCAN+U+rVV10", "program": "our DFT code", "energy_above_hull_meV_per_atom": 29, "magnetic_order": "ferromagnetic", "kind_of_order_is_decided_in_this_method": false}, "notes_on_the_results": {"notes": ["The highest energy at which K 3p holds most of the states is −13.19 eV, and the next band begins 8.50 eV above that.", "The remaining notes are on the crystal's structure and ground state.", "The crystal's relaxation began in space group R-3m with 15 atoms in the primitive cell, and didn't keep that symmetry.", "The magnetic order is undecided, since the lowest states are too close to rank with confidence. The spins lie 8.4 Å or more apart and hardly couple, so they would be paramagnetic at all but the lowest temperatures.", "The gap depends on the order: in r²SCAN+U+rVV10 and on the same k-points, another state, with opposed spins and no net moment, has a gap that is 0.05 eV wider.", "The electrons with a U may settle in several states, and this is the lowest that a search found in this cell."]}, "run_times": {"this_property": ["Our DFT code, r²SCAN+U+rVV10 single point with density of states (15 atoms, 4×4×4 k-mesh, 8×8×8 k-mesh for the density of states, spin-polarised): 2.6 min on 16 vCPUs (Intel Xeon)."]}}